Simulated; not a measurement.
{"formula": "AgInCl5", "space_group": "C2/c", "property": "refractive index and optical absorption", "method": {"name": "r²SCAN+rVV10 by independent particles, moved to HSE06's gap, without excitons, local fields, phonons or spin–orbit coupling", "program": "dft", "known_error": "We have no test on magnets, and in our tests on 54 other crystals with direct gaps over 1.2 eV, it missed the refractive index measured below the gap by 3% on average."}, "notes": ["Spin–orbit coupling, which is left out, may change the gap and this spectrum.", "The onsets share the error of HSE06's gap. We have no test on such magnets, and in our tests on 44 magnetic insulators of 3d metals HSE06 missed the measured gap by 0.7 eV on average.", "Coordinates of k are in the reciprocal axes of the conventional cell.", "The remaining notes are on the crystal's structure and ground state.", "Without a U, the gap in r²SCAN+rVV10 of a compound with moments on an open d shell can be several times too narrow.", "r²SCAN+rVV10 can choose the wrong magnetic order, or give one to a crystal that really has none."], "caution": "Some of these results are doubtful; see the notes after them.", "structure": {"cell": {"a": 6.891, "b": 12.016, "c": 9.599, "beta": 114.37}, "sites": [["Ag", "4e", 0, 0.2251, 0.25], ["In", "4c", 0.25, 0.25, 0], ["Cl", "4e", 0, 0.8399, 0.25], ["Cl", "8f", -0.0344, 0.3578, 0.0463], ["Cl", "8f", 0.1685, 0.0932, 0.1384]], "relaxed_in": "r²SCAN+rVV10", "starting_structure": "a calculated one from the Alexandria database"}, "values": {"refractive_index_at_long_wavelengths": 2.09, "electronic_permittivity": 4.35, "refractive_index_at_589_nm": 2.47, "refractive_index_at_589_nm_by_polarisation": {"perpendicular to the bc plane": 2.08, "along b": 2.38, "along c": 2.87}, "birefringence_at_long_wavelengths": 0.441, "birefringence_at_589_nm": 0.789, "abbe_number": null, "onset_of_direct_absorption_at_1_per_μm_eV": 1.63, "onset_above_band_gap_eV": 0.08, "onset_of_direct_absorption_at_10_per_μm_eV": 1.63, "direct_absorption_at_589_nm_per_μm": 0.29, "efficiency_of_an_ideal_solar_cell_0.5_μm_thick_by_direct_absorption_percent": 19.4}, "ground_state": {"method": "r²SCAN+rVV10", "program": "dft", "energy_above_hull_meV_per_atom": 61, "magnetic_order": "antiferromagnetic"}, "notes_on_the_results": {"notes": ["Every transition is moved up by 0.96 eV, which makes the least direct gap 1.63 eV, as in HSE06. The band gap in HSE06 is 1.55 eV, and without phonons nothing is absorbed between the two.", "The transition across r²SCAN+rVV10's least direct gap, at a point near k = (0.49, 0, −0.75), is weak: its Kane energy 2|p|²/m is 0.02 eV, as a mean over polarisations. No transition at that point up to 3.0 eV higher has a mean Kane energy of 1 eV. But absorption is strong just above that gap, so the transition across the least direct gap doesn't describe the edge.", "Up to 9 eV, the mean ε₂, smoothed by 0.1 eV, has 5 peaks, of which the lowest in energy and the most prominent are 2.4 at 2.3 eV, 1.2 at 4.9 eV, 1.5 at 6.0 eV and 2.8 at 8.0 eV.", "Light of 589 nm lies above the direct gap, so the index there is the real part of a complex one, which we haven't tested and which can change fast with the wavelength. The mean index doesn't rise from 656 nm to 486, where it is 1.97 and 1.95, so it has no Abbe number.", "Sunlight (AM1.5G) offers 27.4 mA/cm² above the band gap of 1.55 eV, of which a film 500 nm thick on a mirror, with no reflection at its front, absorbs 17.0 by direct transitions. With only the radiative loss of a perfect absorber with that gap, a film's efficiency would be 19.4%. That is as uncertain as the absorption near the edge.", "The shift exceeds the gap that it corrects, so the strength of the absorption near the edge is uncertain. Where that absorption is strong, the index is uncertain too, even at long wavelengths. In a magnet one shift for all transitions is crude, and those within an ion's own shell, which colour many such crystals, are missing. Local fields would lower the index and the absorption most for light polarised perpendicular to its layers. In our tests on four layered semiconductors, that index less the one within the layers was 0.2 to 0.6 too high, so a large birefringence may be half the real one, and a small one many times too small or of the wrong sign."]}, "run_times": {"this_property": ["HSE06 single point with band energies (14 atoms, 3×3×3 k-mesh, bands at 6 k-points, spin-polarised): 37 s on 16 vCPUs (AMD EPYC).", "r²SCAN+rVV10 single point with independent-particle optics (14 atoms, 120 k-points, 60-point k-mesh for the optics, 133 bands, k·p interpolation between the k-points, spin-polarised): 35 s on 16 vCPUs (AMD EPYC).", "r²SCAN+rVV10 single point with independent-particle optics (14 atoms, 120 k-points, 1 k-point for the optics, 22 empty bands, spin-polarised): 60 s on 16 vCPUs (Intel Xeon).", "Together these used 35 vCPU-minutes."]}}